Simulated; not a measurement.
{"formula": "Tl2P2S6", "space_group": "Immm", "property": "electronic permittivity and Born charges", "method": {"name": "HSE06 perturbation theory, with the ions held, on the structure from r²SCAN", "program": "dft", "known_error": "In our tests of HSE06 on 19 crystals without moments, the electronic permittivity was typically 2% from the measured one, and at worst 35% too low."}, "notes": ["The indices and the reflectance, at normal incidence, hold well below the gap and above the vibrations, and the polarisability is by Clausius and Mossotti's relation. A single permittivity is a mean over directions, and the single index and the reflectance follow from the mean electronic permittivity. The principal indices are listed lowest first, and the birefringence is their spread.", "Tensors have x along a and y in the plane of a and b, and a Born tensor is that of the atom at its site's listed position, with a row for each direction of the field. An element's sites are numbered in the structure's order.", "The structure's stability wasn't tested in HSE06.", "The values leave out spin–orbit coupling.", "The remaining notes are on the crystal's structure and ground state.", "The gap in r²SCAN is typically 20 to 30% too narrow, by our tests."], "values": {"electronic_permittivity": 5.1, "refractive_index": 2.26, "principal_refractive_indices": [2.137, 2.259, 2.373], "birefringence": 0.236, "reflectance_below_the_gap": 0.149, "electronic_polarisability_Å3_per_formula_unit": 35.3, "electronic_permittivity_tensor": [[5.1, 0, 0], [0, 4.56, 0], [0, 0, 5.63]], "born_charges_e": [{"site": "Tl", "mean": 1.98, "tensor": [[1.92, 0, 0], [0, 1.88, 0], [0, 0, 2.14]]}, {"site": "P", "mean": 2.48, "tensor": [[2.68, 0, 0], [0, 0.75, 0], [0, 0, 3.99]]}, {"site": "S1", "mean": -1.19, "tensor": [[-0.64, 0, 0], [0, -0.76, 0], [0, 0, -2.18]]}, {"site": "S2", "mean": -1.63, "tensor": [[-1.98, 0, 0.19], [0, -0.94, 0], [0.5, 0, -1.97]]}]}, "structure": {"cell": {"a": 6.982, "b": 8.075, "c": 9.08}, "sites": [["Tl", "4g", 0, 0.2592, 0], ["P", "4i", 0, 0, 0.3374], ["S", "4h", 0, 0.1927, 0.5], ["S", "8m", 0.2406, 0, 0.2227]], "relaxed_in": "r²SCAN", "starting_structure": "a measured one from the Crystallography Open Database"}, "ground_state": {"method": "r²SCAN", "program": "dft", "energy_above_hull_meV_per_atom": 0, "magnetic_order": "none"}, "run_times": {"this_property": ["HSE06 single point (10 atoms, 3×3×3 k-mesh): 10 s on 16 vCPUs (AMD EPYC).", "HSE06 DFPT permittivity and Born charges with their ground state (10 atoms, 3×3×3 k-mesh, further k-points of its own for the field's response): 84 s on 16 vCPUs (AMD EPYC).", "Together these used 25 vCPU-minutes."]}}